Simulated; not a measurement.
{"formula": "Tm6UO12", "space_group": "R-3", "property": "point defect", "of": {"defect": "U on Tm's site"}, "method": {"name": "r²SCAN supercell at one k-point, searched from several starting structures in PBEsol, corrected for its size, and set against HSE06's band edges", "program": "VASP 6.6.1, with our DFT code for the band edges and the permittivity, our DFT code for the search for higher spins, and pydefect 0.10.1 for the correction"}, "notes": ["Charges from +3 to +1 were calculated, in a supercell of 76 atoms whose images lie 9.8 Å apart. There, at one mean-value k-point, away from Γ, VASP relaxed eleven defect structures with PBEsol, and then, with r²SCAN, the best at each charge that the defect held. A relaxation stops, often at its first step in the second functional, once it is predicted to gain under 4 meV more in the first or 8 meV in the second, and that gain is counted. One that runs out of steps may have up to 50 meV left. The size correction (after Kumagai and Oba) uses a static permittivity of 13.9 to 15.1 by axis.", "The remaining notes are on the crystal's structure and ground state.", "Tm is calculated as trivalent, with its 4f electrons held in the core, so their moment and levels are left out. Its PAW file is pslibrary's, regenerated with an added f projector that was set by agreement with VASP.", "Tm's empty 4f level may really lie below the conduction band, and narrow the gap.", "Where empty 5f levels set the gap, that in r²SCAN can be far narrower than a hybrid functional's, and we haven't tested it against measurement.", "The ground state's values with spin–orbit coupling are our DFT code's without it, plus the changes that VASP finds in r²SCAN, since our DFT code can't add it with our PAW files that hold 4f electrons in the core."], "caution": "Some of these results are doubtful; see the notes after them.", "structure": {"cell": {"a": 9.787, "c": 9.18}, "sites": [["Tm", "18f", 0.0356, 0.2499, 0.6403], ["U", "3a", 0, 0, 0], ["O", "18f", 0.029, 0.2187, 0.3964], ["O", "18f", 0.0331, 0.1976, 0.8851]], "relaxed_in": "r²SCAN", "starting_structure": "a calculated one from the Open Quantum Materials Database"}, "values": {"host_band_gap_eV": 3.72, "stable_charges": [3, 2, 1, 0], "further_charges_may_be_stable": true, "transition_levels": [{"charges": "+3/+2", "above_valence_band_eV": 1.64, "below_conduction_band_eV": 2.08}, {"charges": "+2/+1", "above_valence_band_eV": 2.37, "below_conduction_band_eV": 1.35}, {"charges": "+1/0", "above_valence_band_eV": null, "below_conduction_band_eV": null}], "formation_energy_with_fermi_level_at_valence_band_top_eV": {"+3": -7.55, "+2": -5.92, "+1": -3.55, "0": null}, "formation_energy_with_fermi_level_in_mid_gap_eV": -2.2, "growth_for_these_energies": {"favours_the_defect": "most", "chemical_potentials_from_elements_at_0_K_eV": {"U": -4.92, "Tm": -5.27}, "in_equilibrium_with": ["solid Tm₂O₃ from the Materials Project", "solid TmUO₄ (structure by analogy)"]}, "opposite_growth": {"chemical_potentials_from_elements_at_0_K_eV": {"U": -11.16, "Tm": -8.39}, "in_equilibrium_with": ["O₂ gas at 1000 K and 1 bar", "solid Tm₂O₃ from the Materials Project"], "adds_to_formation_energy_eV": 3.12}, "unpaired_electrons_outside_4f_shells": {"+3": 0, "+2": 1, "+1": 2}, "capture_of_a_carrier": {"charge_before": 3, "captures": "electron", "zero_phonon_line_eV": 2.08, "relaxation_energy_eV": null, "mean_phonon_energy_meV": null, "huang_rhys_factor": null, "classical_barrier_to_nonradiative_capture_eV": null, "emission_peak_if_radiative_eV": null, "emission_width_at_300_K_eV": null}}, "ground_state": {"method": "r²SCAN", "program": "our DFT code", "energy_above_hull_meV_per_atom": 0, "magnetic_order_without_4f_moments": "none"}, "notes_on_the_results": {"notes": ["Aligned by the mean electrostatic potential, HSE06's valence-band top lies 0.73 eV below r²SCAN's, and its conduction-band bottom 0.88 eV above r²SCAN's, whose gap is 2.11 eV with the supercell's settings. These values leave out spin–orbit coupling, which narrows the ground state's gap by 0.18 eV. The 4f electrons of Tm are held in the core, so any band edge, level or trapping that they would bring is left out. Unless it is said below, a deep level stays put while those edges move, so its depth changes by that edge's shift.", "The level (+1/0) isn't given: a further electron may well be held like the one before it, but this method can't show how deeply. It isn't known whether the defect can turn negative.", "At a charge of +3, it has 6 O at 2.03 to 2.26 Å, where Tm had 6 O at 2.17 to 2.30 Å. At a charge of +2, with one unpaired electron and 88% of the atoms' spin on one U, it has 6 O at 2.09 to 2.36 Å, where Tm had 6 O at 2.17 to 2.30 Å. At a charge of +1, with two unpaired electrons and 77% of the atoms' spin on two U, it has 6 O at 2.09 to 2.32 Å, where Tm had 6 O at 2.17 to 2.30 Å.", "Where a closed shell's last filled and first empty orbitals lay close in energy and were at least partly localised, our DFT code relaxed it in r²SCAN both without spin and as a triplet. For the charge of +1, where they lay 0.01 eV apart, the triplet was then relaxed in VASP too, and there it lies 0.85 eV lower than the closed shell, and so takes its place. No state with opposed spins and no net moment was sought.", "At a charge of +3 the defect can capture an electron from the conduction-band bottom, which frees 2.08 eV. The energy that the atoms then give to phonons is uncertain, since before they move the captured carrier may lie partly in a band, so it isn't given, and nor is what follows from it. Any error in HSE06's gap passes into these energies. The electron is taken from its band's edge, though by this method it first traps itself in this crystal, by 0.74 eV, which would lower the zero-phonon line by as much.", "Where U has a partly filled d or f shell, its levels are less sure, since r²SCAN misplaces such a shell. Much of the conduction-band bottom lies on U, whose 5f levels r²SCAN misplaces, so the defect's levels are less sure than usual.", "These numbers aren't settled, and are only for information. With the Fermi level at the valence-band top, the formation energy came out at 0.01 eV or less at a charge of 0. A bound isn't a run's energy, but that of the next charge with a weakly bound carrier added.", "O₂ is taken as no richer than at 1000 K and 1 bar, and all else is at 0 K. With the Fermi level less than 3.55 eV above the valence-band top its energy is below zero, so it would form until it had pushed the Fermi level back.", "The size correction reaches 1.7 eV, so the energy at a charge of +3 is less sure. Each charge's spin was chosen at a k-point that splits degenerate levels, and in PBEsol unless another came close there or a triplet was run as above, so a higher one may be the true one. Only the nearest neighbours are listed, so longer bonds may be left out. HSE06 often makes so wide a gap too narrow, by a few tenths of an eV or, in the widest, by over 2 eV, so levels may lie further from one edge or both than is given, and one just inside the true gap may be missed. The edges' error also passes into the formation energies of charged states, and of those with a shallow or localised carrier."], "on_the_method": {"known_error": "This sort of defect wasn't checked systematically, but donors' levels deeper than 0.1 eV were 0.4 eV from measured ones on average, and anion vacancies' 0.6 eV; formation energies were 0.5 eV off for Schottky and Frenkel pairs, nearly all in halides, and a like calculation of neutral oxygen vacancies was 0.8 eV off."}}, "run_times": {"this_property": ["Our DFT code, r²SCAN single point (19 atoms, 54 k-points): 11 s on 4 vCPUs (AMD EPYC).", "Our DFT code, HSE06 single point with band energies (19 atoms, 54 k-points, bands at 1 k-point): 93 s on 16 vCPUs (AMD EPYC).", "Our DFT code, r²SCAN single point with band energies (19 atoms, 100 k-points, bands at 4 k-points): 16 s on 4 vCPUs (AMD EPYC).", "Our DFT code, r²SCAN DFPT Γ-point phonons, permittivity and Born charges with their ground state (19 atoms, 81 k-points, 200-point k-mesh for the field's response in a reduced basis): 10 min on 16 vCPUs (AMD EPYC).", "pydefect, finite-size charge corrections, 18 runs: 2 to 4 s each on 4 vCPUs, summing to 43 s.", "Our DFT code, r²SCAN relaxation of a supercell's atoms, to compare its spins, 2 runs (76 atoms, 1 k-point): 1.8 min (4 steps) and 17 min (spin-polarised, 5 steps) on 4 vCPUs (Intel Xeon).", "Its runs, timed or not, include those on the perfect crystal, and any on an element, but not those behind its hull of competing phases."]}}